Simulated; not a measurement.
{"material": "amorphous Al₀.₇Ti₀.₃O₁.₆₅ on monolayer WSe₂", "family": "amorphous insulators on monolayer channels", "design": {"channel": "WSe2", "host": "Al", "guest": "Ti", "share": 0.3, "nitrogen": 0}, "what": "one periodic stack of amorphous Al₀.₇Ti₀.₃O₁.₆₅ and monolayer WSe₂, with two interfaces", "formula": "Al36Ti16W12H8O90Se24", "method": "A stack is periodic, with one perfect trigonal prismatic sheet of 12 formula units between the two faces of a film of the insulator. The film was melted and quenched alone by the learned potential PET-MAD, with every mass set to 25 u, and four hydrogens on each face, which extra anions balance (two H₂O in an oxide). Restraints kept it within 21 Å, the anions apart, and each hydrogen on an anion near its face. That potential, with D3's dispersion, laid the sheet on the film and set the stack's height. Then r²SCAN+rVV10 relaxed its atoms for up to about eight steps at Γ, and r²SCAN at one other k-point lined up the sheet and the film's middle by the potentials at their atoms. The insulator's edges are medians over 6 cells of the glass alone, which PET-MAD quenched and r²SCAN relaxed. They are from PBE0 with 1/ε∞ of exact exchange, in one snapshot of PET-MAD's zero-point and 300 K vibrations. The sheet is cut from the 2H crystal, as r²SCAN+rVV10 relaxes that. Its edges are the free sheet's in HSE06, each moved as spin–orbit coupling moves r²SCAN's. The code is our DFT code, but for the crystal, the spin–orbit shifts and the glass's ε∞, which are VASP's.", "check_against_measurements": {"summary": "This method failed its check, against 20 barriers for holes by photoemission on MoS₂ and WS₂ of one or more layers. A change of insulator was 1.31 eV off (root mean square), where 0.5 was allowed and predicting no change gives 1.28. The values were 1.0 eV off, and the worst, one each of TiO₂ and ZnO, 2.5 eV. Three changes of channel on silica were 0.95 eV off, against 0.57. Six conduction edges by internal photoemission were from 0.4 eV too low to 1.4 eV too high. These figures are from before hydrogen was tethered to the anions in the melt. The channel's gap, which the barrier for electrons subtracts, is unchecked, as are the density, the permittivity and the bonds.", "properties": {}}, "caveats": ["The barriers rest on the dipoles of the film's faces, which the potential and the assumed amount of hydrogen set, and the standard errors leave that out. The potential feels no long-range field, and nothing keeps a film unpolarised. So a stack's barriers are for the film's middle, between faces whose own can differ by 2 eV. An insulator that is grown on a sheet may meet it quite differently, and its screening of the sheet's gap isn't included.", "A stack has a gap if r²SCAN gives it over 0.3 eV at its one k-point. The others are averaged in, and the mean is unsound if they are the majority.", "By our own rule, a cell is partly crystallised if its cations' strongest Bragg peak is over half a perfect crystal's. Glassy ones have 0.15 to 0.4 of it, and some lie between.", "The hybrid's gaps of these glasses can miss those of real films by about 2 eV either way. Silica's is 9.9 eV against a measured 8.9 (Afanas'ev and Stesmans, 2000).", "The quick quench leaves defects in some films, such as molecules of water, or silicon with under four anions."], "this_stack": {"electron_barrier_ev": 0.239, "hole_barrier_ev": 4.057, "r2scan_gap_at_one_k_point_ev": 1.148}, "mean_of_all_stacks": {"electron_barrier_ev": 0.297, "hole_barrier_ev": 3.999, "percent_with_a_gap": 87.5}, "partly_crystallised": false, "strongest_bragg_peak_of_the_cations": 0.245, "closest_pair_across_without_hydrogen": {"atoms": "Se–O", "angstrom": 2.9}, "hydrogens_on_no_anion": 0, "oxygens_with_two_or_more_hydrogens": 0, "quench_ps": 13.8, "structure_from_learned_potential": {"lattice_angstrom": [[11.424, 0.0, 0.0], [-5.712, 9.894, 0.0], [0.0, 0.0, 25.431]], "sites_fractional": [["W", 0.1786, 0.6737, 0.0665], ["Se", 0.8481, 0.3401, 0.003], ["Se", 0.8453, 0.3397, 0.1329], ["W", 0.3451, 0.0079, 0.0662], ["Se", 0.0114, 0.673, 0.0015], ["Se", 0.0131, 0.6745, 0.1324], ["W", 0.1785, 0.1726, 0.0667], ["Se", 0.846, 0.8408, 0.001], ["Se", 0.8458, 0.8406, 0.1326], ["W", 0.3457, 0.5064, 0.0667], ["Se", 0.0122, 0.1735, 0.0015], ["Se", 0.0125, 0.1721, 0.1328], ["W", 0.5126, 0.8403, 0.0662], ["Se", 0.1784, 0.5059, 0.0018], ["Se", 0.18, 0.5078, 0.1321], ["W", 0.511, 0.3389, 0.0669], ["Se", 0.1782, 0.0066, 0.0008], ["Se", 0.1793, 0.0069, 0.1323], ["W", 0.6798, 0.6755, 0.0669], ["Se", 0.3455, 0.3396, 0.0011], ["Se", 0.3451, 0.3397, 0.1322], ["W", 0.8463, 0.0066, 0.0668], ["Se", 0.5125, 0.6734, 0.0011], ["Se", 0.5123, 0.6737, 0.1315], ["W", 0.6793, 0.1739, 0.0669], ["Se", 0.3457, 0.8405, 0.0009], ["Se", 0.3456, 0.8417, 0.1308], ["W", 0.8465, 0.507, 0.0675], ["Se", 0.5136, 0.1741, 0.0013], ["Se", 0.5116, 0.1732, 0.1321], ["W", 0.0122, 0.8408, 0.0668], ["Se", 0.6789, 0.5078, 0.0029], ["Se", 0.6781, 0.5069, 0.1321], ["W", 0.013, 0.3391, 0.0679], ["Se", 0.68, 0.0076, 0.0012], ["Se", 0.6784, 0.0068, 0.1317], ["O", 0.4444, 0.813, 0.4351], ["O", 0.1642, 0.7039, 0.6493], ["O", 0.9463, 0.2778, 0.3794], ["Al", 0.6118, 0.9269, 0.4633], ["Al", 0.885, 0.1729, 0.5148], ["O", 0.7394, 0.1656, 0.5473], ["O", 0.522, 0.0422, 0.6249], ["O", 0.9739, 0.5321, 0.4163], ["Ti", 0.8157, 0.1679, 0.3363], ["Al", 0.0899, 0.4672, 0.5397], ["Al", 0.3467, 0.2002, 0.5089], ["O", 0.032, 0.8167, 0.7017], ["O", 0.3002, 0.0445, 0.4681], ["O", 0.8738, 0.2659, 0.7508], ["Al", 0.731, 0.357, 0.8447], ["Ti", 0.7613, 0.5019, 0.6627], ["O", 0.3527, 0.4461, 0.7247], ["O", 0.5653, 0.1303, 0.7282], ["Ti", 0.2011, 0.1113, 0.7836], ["O", 0.6496, 0.8776, 0.2526], ["O", 0.5033, 0.2441, 0.4044], ["Al", 0.0412, 0.5278, 0.653], ["O", 0.2541, 0.1664, 0.5709], ["O", 0.2896, 0.252, 0.4508], ["Al", 0.1256, 0.9804, 0.4376], ["O", 0.0985, 0.807, 0.4425], ["O", 0.4037, 0.8402, 0.7136], ["Al", 0.8376, 0.5284, 0.454], ["O", 0.5681, 0.8991, 0.5301], ["Al", 0.5437, 0.1803, 0.6653], ["O", 0.1324, 0.987, 0.8379], ["O", 0.1967, 0.2669, 0.65], ["O", 0.0653, 0.984, 0.628], ["O", 0.8105, 0.9553, 0.867], ["Al", 0.7882, 0.6266, 0.3476], ["Al", 0.6631, 0.6513, 0.4517], ["O", 0.9873, 0.43, 0.5958], ["O", 0.1751, 0.3911, 0.5681], ["O", 0.9318, 0.5273, 0.7073], ["O", 0.9668, 0.9313, 0.3975], ["Ti", 0.6666, 0.5755, 0.781], ["O", 0.6776, 0.587, 0.5128], ["O", 0.7838, 0.6238, 0.4185], ["Al", 0.2856, 0.6559, 0.4533], ["Al", 0.3389, 0.5202, 0.7862], ["Al", 0.6, 0.2945, 0.3422], ["O", 0.9015, 0.4449, 0.8221], ["O", 0.8441, 0.8197, 0.5683], ["O", 0.1291, 0.6797, 0.7721], ["Al", 0.4728, 0.1089, 0.7906], ["Ti", 0.6414, 0.2175, 0.501], ["O", 0.1523, 0.2345, 0.7764], ["O", 0.6791, 0.1963, 0.3353], ["O", 0.6874, 0.9781, 0.7659], ["O", 0.1625, 0.6362, 0.5063], ["O", 0.0855, 0.408, 0.6822], ["O", 0.9366, 0.9681, 0.7673], ["Ti", 0.3434, 0.4386, 0.4505], ["O", 0.9779, 0.7295, 0.3409], ["Al", 0.7089, 0.1434, 0.7632], ["O", 0.2007, 0.4813, 0.4326], ["Ti", 0.0059, 0.98, 0.5581], ["O", 0.1622, 0.4524, 0.779], ["Al", 0.3035, 0.7877, 0.7749], ["O", 0.4598, 0.5037, 0.8229], ["O", 0.5682, 0.6823, 0.5774], ["O", 0.0932, 0.8475, 0.5567], ["Al", 0.9931, 0.6884, 0.7466], ["O", 0.3937, 0.6947, 0.7864], ["O", 0.687, 0.544, 0.6059], ["O", 0.9215, 0.636, 0.619], ["O", 0.27, 0.96, 0.6407], ["O", 0.9562, 0.9719, 0.2825], ["Ti", 0.3556, 0.8588, 0.6469], ["O", 0.7151, 0.9596, 0.6218], ["Al", 0.367, 0.032, 0.2993], ["O", 0.2273, 0.6997, 0.3864], ["O", 0.9634, 0.131, 0.5658], ["Ti", 0.0516, 0.9263, 0.3261], ["Al", 0.7872, 0.9157, 0.8016], ["Al", 0.1707, 0.3401, 0.7227], ["O", 0.6571, 0.7462, 0.7841], ["Ti", 0.0806, 0.8109, 0.6329], ["O", 0.747, 0.3586, 0.4645], ["Al", 0.3939, 0.8242, 0.3713], ["Al", 0.4744, 0.8428, 0.2581], ["Al", 0.8365, 0.9544, 0.4179], ["O", 0.4338, 0.2085, 0.3111], ["O", 0.697, 0.3313, 0.6505], ["O", 0.4451, 0.9741, 0.2576], ["O", 0.621, 0.491, 0.7107], ["Al", 0.2891, 0.3388, 0.5835], ["O", 0.8886, 0.18, 0.2702], ["Al", 0.5475, 0.5188, 0.5636], ["O", 0.7119, 0.4601, 0.3311], ["O", 0.7141, 0.3458, 0.9119], ["Al", 0.6295, 0.0158, 0.5836], ["O", 0.7214, 0.7258, 0.3303], ["O", 0.3642, 0.6921, 0.2282], ["Ti", 0.0325, 0.2591, 0.6288], ["O", 0.9145, 0.6142, 0.5126], ["O", 0.8206, 0.8179, 0.6761], ["Al", 0.0719, 0.6957, 0.3886], ["O", 0.8433, 0.6609, 0.7748], ["O", 0.8055, 0.0574, 0.4634], ["O", 0.7609, 0.9861, 0.3599], ["Al", 0.432, 0.0712, 0.4239], ["O", 0.3834, 0.1948, 0.7915], ["O", 0.0459, 0.0116, 0.4909], ["O", 0.5707, 0.0683, 0.4549], ["O", 0.9559, 0.1255, 0.6752], ["O", 0.6872, 0.8156, 0.4451], ["Ti", 0.9741, 0.9696, 0.6999], ["Ti", 0.9919, 0.4378, 0.7678], ["Al", 0.0855, 0.7399, 0.5067], ["O", 0.1735, 0.0664, 0.7127], ["O", 0.4185, 0.2305, 0.6678], ["Al", 0.4598, 0.7271, 0.5488], ["O", 0.5085, 0.228, 0.5294], ["Ti", 0.3387, 0.2412, 0.3751], ["Al", 0.6676, 0.8359, 0.3204], ["O", 0.3131, 0.3743, 0.369], ["O", 0.3771, 0.6116, 0.499], ["O", 0.3674, 0.9407, 0.8058], ["O", 0.3798, 0.7669, 0.5973], ["O", 0.4019, 0.3968, 0.5243], ["Al", 0.0228, 0.4047, 0.425], ["O", 0.9832, 0.3416, 0.4915], ["Ti", 0.5494, 0.8001, 0.7422], ["O", 0.1959, 0.0611, 0.3735], ["Al", 0.8222, 0.6503, 0.5605], ["O", 0.496, 0.8048, 0.3259], ["O", 0.5056, 0.5391, 0.427], ["O", 0.3907, 0.975, 0.3651], ["O", 0.1913, 0.9469, 0.2882], ["O", 0.6426, 0.1886, 0.8193], ["Ti", 0.6972, 0.7997, 0.6286], ["O", 0.5604, 0.7324, 0.6829], ["Al", 0.4503, 0.401, 0.6836], ["Al", 0.2438, 0.1104, 0.6454], ["O", 0.6516, 0.4453, 0.822], ["O", 0.4356, 0.4448, 0.6195], ["H", 0.2723, 0.6707, 0.2243], ["H", 0.8436, 0.1785, 0.238], ["H", 0.9576, 0.0554, 0.2735], ["H", 0.7073, 0.8858, 0.2237], ["H", 0.9012, 0.9862, 0.8788], ["H", 0.4426, 0.4131, 0.8298], ["H", 0.7219, 0.4264, 0.9269], ["H", 0.1922, 0.954, 0.8484]]}, "structure_after_r2scan": {"lattice_angstrom": [[11.424, 0.0, 0.0], [-5.712, 9.894, 0.0], [0.0, 0.0, 25.431]], "sites_fractional": [["W", 0.1776, 0.6776, 0.0697], ["Se", 0.8465, 0.3445, 0.0049], ["Se", 0.8446, 0.3438, 0.1361], ["W", 0.3447, 0.0119, 0.0698], ["Se", 0.0107, 0.6775, 0.0043], ["Se", 0.0119, 0.6781, 0.1359], ["W", 0.1779, 0.1776, 0.07], ["Se", 0.8454, 0.845, 0.0041], ["Se", 0.8447, 0.845, 0.1359], ["W", 0.3453, 0.5113, 0.0699], ["Se", 0.0115, 0.1779, 0.0042], ["Se", 0.0114, 0.1766, 0.1359], ["W", 0.5108, 0.8438, 0.0693], ["Se", 0.1776, 0.5104, 0.0043], ["Se", 0.1781, 0.5107, 0.1353], ["W", 0.5105, 0.3433, 0.0701], ["Se", 0.1775, 0.011, 0.0042], ["Se", 0.1783, 0.0113, 0.1358], ["W", 0.6782, 0.6794, 0.0699], ["Se", 0.3447, 0.3441, 0.0042], ["Se", 0.3445, 0.3444, 0.1358], ["W", 0.8451, 0.0112, 0.0697], ["Se", 0.5114, 0.6777, 0.0037], ["Se", 0.5118, 0.6779, 0.1352], ["W", 0.6776, 0.1788, 0.0698], ["Se", 0.3441, 0.8446, 0.0038], ["Se", 0.3443, 0.8454, 0.1345], ["W", 0.8456, 0.511, 0.0704], ["Se", 0.5108, 0.1775, 0.0041], ["Se", 0.5108, 0.1776, 0.136], ["W", 0.0114, 0.8445, 0.0701], ["Se", 0.6783, 0.5124, 0.0058], ["Se", 0.6777, 0.5115, 0.1356], ["W", 0.0114, 0.3436, 0.0704], ["Se", 0.6781, 0.012, 0.004], ["Se", 0.6775, 0.0115, 0.1347], ["O", 0.4492, 0.8142, 0.4342], ["O", 0.1667, 0.7065, 0.6488], ["O", 0.9515, 0.2762, 0.3786], ["Al", 0.6168, 0.9277, 0.4626], ["Al", 0.8895, 0.1733, 0.5152], ["O", 0.744, 0.1673, 0.5471], ["O", 0.5277, 0.0486, 0.6254], ["O", 0.9786, 0.5315, 0.4167], ["Ti", 0.8196, 0.1684, 0.3347], ["Al", 0.0956, 0.4702, 0.5376], ["Al", 0.3522, 0.1941, 0.5049], ["O", 0.0428, 0.8275, 0.7031], ["O", 0.3033, 0.0402, 0.4655], ["O", 0.8752, 0.2676, 0.7512], ["Al", 0.7232, 0.3553, 0.8468], ["Ti", 0.757, 0.5155, 0.6716], ["O", 0.3067, 0.4044, 0.7222], ["O", 0.5647, 0.1305, 0.7288], ["Ti", 0.1992, 0.1022, 0.7854], ["O", 0.6505, 0.8756, 0.2511], ["O", 0.5047, 0.2419, 0.4041], ["Al", 0.0415, 0.5293, 0.6519], ["O", 0.2539, 0.1578, 0.5638], ["O", 0.2962, 0.2523, 0.449], ["Al", 0.1264, 0.9771, 0.436], ["O", 0.0986, 0.8042, 0.4421], ["O", 0.4041, 0.8403, 0.7127], ["Al", 0.8437, 0.5299, 0.4547], ["O", 0.5732, 0.9028, 0.5298], ["Al", 0.5471, 0.186, 0.6663], ["O", 0.1247, 0.9393, 0.8221], ["O", 0.2017, 0.2546, 0.6375], ["O", 0.0664, 0.9842, 0.6281], ["O", 0.7918, 0.9583, 0.8659], ["Al", 0.7921, 0.6274, 0.3482], ["Al", 0.6686, 0.652, 0.453], ["O", 0.9951, 0.4353, 0.5938], ["O", 0.1811, 0.3938, 0.5661], ["O", 0.9385, 0.5292, 0.707], ["O", 0.969, 0.9297, 0.3964], ["Ti", 0.6495, 0.5668, 0.7781], ["O", 0.6824, 0.5875, 0.5146], ["O", 0.7896, 0.6253, 0.4194], ["Al", 0.291, 0.6569, 0.4523], ["Al", 0.3195, 0.5019, 0.7795], ["Al", 0.6033, 0.2939, 0.3424], ["O", 0.8937, 0.447, 0.8241], ["O", 0.8494, 0.8228, 0.5681], ["O", 0.1256, 0.6767, 0.7729], ["Al", 0.4726, 0.1033, 0.7919], ["Ti", 0.6467, 0.2164, 0.4993], ["O", 0.1363, 0.2153, 0.7905], ["O", 0.6822, 0.196, 0.3381], ["O", 0.6852, 0.9762, 0.7638], ["O", 0.1683, 0.639, 0.5055], ["O", 0.0858, 0.4072, 0.6805], ["O", 0.9304, 0.9593, 0.768], ["Ti", 0.3502, 0.4391, 0.4485], ["O", 0.9812, 0.7265, 0.3407], ["Al", 0.7091, 0.1432, 0.7634], ["O", 0.2051, 0.4809, 0.4324], ["Ti", 0.0124, 0.9832, 0.5569], ["O", 0.1419, 0.4363, 0.782], ["Al", 0.3016, 0.7814, 0.7734], ["O", 0.4495, 0.4899, 0.8118], ["O", 0.5715, 0.686, 0.577], ["O", 0.096, 0.8485, 0.5567], ["Al", 0.9948, 0.6928, 0.7453], ["O", 0.3827, 0.6784, 0.7803], ["O", 0.6909, 0.5561, 0.6104], ["O", 0.9234, 0.6401, 0.6219], ["O", 0.2716, 0.962, 0.6396], ["O", 0.9599, 0.98, 0.2839], ["Ti", 0.3578, 0.8621, 0.6459], ["O", 0.72, 0.9638, 0.6227], ["Al", 0.3688, 0.0314, 0.2982], ["O", 0.2317, 0.6989, 0.3859], ["O", 0.9679, 0.1334, 0.5675], ["Ti", 0.0514, 0.923, 0.3251], ["Al", 0.7811, 0.9139, 0.8018], ["Al", 0.1144, 0.2967, 0.7336], ["O", 0.654, 0.7433, 0.7846], ["Ti", 0.0815, 0.8127, 0.6329], ["O", 0.7502, 0.3603, 0.4638], ["Al", 0.3984, 0.8228, 0.3697], ["Al", 0.4759, 0.8404, 0.257], ["Al", 0.8397, 0.9553, 0.4165], ["O", 0.4367, 0.2082, 0.311], ["O", 0.6986, 0.3458, 0.6578], ["O", 0.4471, 0.9725, 0.2578], ["O", 0.5904, 0.4818, 0.7106], ["Al", 0.2931, 0.3339, 0.5768], ["O", 0.8814, 0.1938, 0.2672], ["Al", 0.5512, 0.5224, 0.5647], ["O", 0.7123, 0.4603, 0.3319], ["O", 0.6957, 0.3423, 0.913], ["Al", 0.6327, 0.0184, 0.5838], ["O", 0.7315, 0.7308, 0.3297], ["O", 0.3595, 0.6863, 0.2322], ["Ti", 0.0536, 0.2742, 0.6276], ["O", 0.9184, 0.614, 0.5142], ["O", 0.8277, 0.8271, 0.6749], ["Al", 0.0761, 0.6941, 0.388], ["O", 0.8232, 0.6379, 0.755], ["O", 0.8109, 0.0581, 0.4634], ["O", 0.7649, 0.9866, 0.3588], ["Al", 0.4363, 0.0687, 0.4219], ["O", 0.3807, 0.1868, 0.7955], ["O", 0.0485, 0.0113, 0.4892], ["O", 0.5761, 0.0684, 0.453], ["O", 0.9933, 0.155, 0.6882], ["O", 0.6924, 0.8163, 0.4457], ["Ti", 0.9813, 0.9747, 0.7019], ["Ti", 0.984, 0.443, 0.7699], ["Al", 0.089, 0.7407, 0.5068], ["O", 0.1792, 0.0801, 0.7128], ["O", 0.4162, 0.2272, 0.6652], ["Al", 0.4637, 0.7305, 0.5479], ["O", 0.5126, 0.2251, 0.5278], ["Ti", 0.3405, 0.2395, 0.3735], ["Al", 0.6739, 0.838, 0.318], ["O", 0.3172, 0.3747, 0.3681], ["O", 0.3838, 0.6143, 0.498], ["O", 0.3731, 0.9331, 0.8058], ["O", 0.3852, 0.7725, 0.5962], ["O", 0.4106, 0.3991, 0.5215], ["Al", 0.0268, 0.4028, 0.424], ["O", 0.9877, 0.3415, 0.4909], ["Ti", 0.5465, 0.7958, 0.7408], ["O", 0.1981, 0.059, 0.3727], ["Al", 0.8257, 0.6511, 0.5626], ["O", 0.5019, 0.8041, 0.3253], ["O", 0.5132, 0.5404, 0.426], ["O", 0.3918, 0.9723, 0.3637], ["O", 0.1918, 0.9484, 0.2874], ["O", 0.6431, 0.1885, 0.8195], ["Ti", 0.703, 0.8031, 0.6276], ["O", 0.5617, 0.7288, 0.6824], ["Al", 0.4232, 0.3867, 0.6813], ["Al", 0.244, 0.1098, 0.6428], ["O", 0.6525, 0.45, 0.8211], ["O", 0.4324, 0.4431, 0.617], ["H", 0.2688, 0.6646, 0.2243], ["H", 0.8471, 0.2215, 0.2379], ["H", 0.9937, 0.047, 0.2562], ["H", 0.7122, 0.9041, 0.2219], ["H", 0.8743, 0.9992, 0.8856], ["H", 0.431, 0.3995, 0.8205], ["H", 0.6792, 0.4108, 0.9271], ["H", 0.1957, 0.9225, 0.8343]]}, "definitions": "The barrier for holes is the channel's valence edge less the insulator's, and that for electrons is the insulator's conduction edge less the channel's. By our own rule, the glass's valence edge passes over one filled level for every 20 anions, which in oxides usually puts it 0.2 to 0.7 eV under the highest, and with nitrogen can put it further. Its conduction edge passes over up to as many empty levels that are spread over fewer than ten atoms.", "run_times": ["r²SCAN and HSE06 on the channel in our DFT code, 2 runs (3 to 12 atoms): 24 to 45 s each on 16 vCPUs (AMD EPYC, Intel Xeon).", "melt, quench and vibrations of the glass with PET-MAD, 6 runs (114 atoms): 2,612 to 3,048 s each on 4 vCPUs (AMD EPYC).", "r²SCAN relaxation of the glass in our DFT code, 6 runs (114 atoms): 104 to 600 s each on 16 vCPUs (AMD EPYC, Intel Xeon).", "levels of the glass in our DFT code, once with HSE06 and twice with dielectric-dependent PBE0, 6 runs (114 atoms): 201 to 953 s each on 16 vCPUs (AMD EPYC).", "melt and quench of the film with PET-MAD, 16 runs (150 atoms): 995 to 2,243 s each on 4 vCPUs (AMD EPYC, Intel Xeon).", "relaxation of the sheet on the film with PET-MAD and D3, 16 runs (186 atoms): 412 to 1,109 s each on 4 vCPUs (AMD EPYC).", "r²SCAN+rVV10 relaxation of the stack in our DFT code, 16 runs (186 atoms): 77 to 430 s each on 16 vCPUs (AMD EPYC, Intel Xeon)."]}